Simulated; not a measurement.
{"formula": "SrLaAuO3", "space_group": "Cmcm", "property": "electric field gradients and quadrupole couplings", "method": {"name": "r²SCAN", "program": "dft", "known_error": "These runs use's own PAW data, which differ from the ground state's."}, "notes": ["The gradients are for atoms at rest. Vzz is the tensor's principal value of largest size. A coupling is the size of eQVzz/h, for the isotope's tabulated quadrupole moment Q (Stone, IAEA, INDC(NDS)-0833, 2021). A site's number counts its element's sites in the structure's order.", "Spin–orbit coupling is left out, which can move the gradients at and beside Au. In our tests it moved some heavy elements' by next to nothing, and Bi's in Bi₂Se₃ by over half.", "The remaining notes are on the crystal's structure and ground state.", "In our tests on compounds of Rh, Ir, Pd, Pt or Au with oxygen or a halogen, the gap in r²SCAN was typically 30 to 50% narrower than HSE06's, which may itself be too wide.", "With spin–orbit coupling a gap in r²SCAN is usually too narrow, so it needn't be nearer the real one than the gap without."], "structure": {"cell": {"a": 3.955, "b": 13.346, "c": 8.672}, "sites": [["Sr", "4c", 0, 0.3208, 0.25], ["La", "4a", 0, 0, 0], ["Au", "4c", 0, 0.623, 0.25], ["O", "4c", 0, 0.9254, 0.25], ["O", "8f", 0, 0.3834, 0.52]], "relaxed_in": "r²SCAN", "starting_structure": "a calculated one from the Open Quantum Materials Database"}, "values": {"sites": {"Sr": {"Vzz_1e21_V_per_m2": 5.15, "asymmetry": 0.02, "isotope": "87Sr", "quadrupole_coupling_size_MHz": 37.9, "highest_NQR_line_MHz": 6.32}, "La": {"Vzz_1e21_V_per_m2": 23.2, "asymmetry": 0.71, "isotope": "139La", "quadrupole_coupling_size_MHz": 115, "highest_NQR_line_MHz": 23.4}, "Au": {"Vzz_1e21_V_per_m2": -56.1, "asymmetry": 0.11, "Vzz_axis": "along c (towards a neighbouring O)", "isotope": "197Au", "quadrupole_coupling_size_MHz": 743, "highest_NQR_line_MHz": 372}, "O1": {"Vzz_1e21_V_per_m2": -2.41, "asymmetry": 0.38, "isotope": "17O", "quadrupole_coupling_size_MHz": 1.49, "highest_NQR_line_MHz": 0.436}, "O2": {"Vzz_1e21_V_per_m2": 10.6, "asymmetry": 0.01, "isotope": "17O", "quadrupole_coupling_size_MHz": 6.56, "highest_NQR_line_MHz": 1.97}}}, "ground_state": {"method": "r²SCAN", "program": "dft", "energy_above_hull_meV_per_atom": 95, "magnetic_order": "none"}, "notes_on_the_results": {"notes": ["By Löwdin's projections in the DFT code, Au's d orbitals hold 9.44 electrons, and dxy + dx²−y² − (dxz + dyz)/2 − dz² is +0.40, with z along the axis of Vzz. These counts move charge from anions to cations, so they compare only between sites with like neighbours, and to about 0.03 electron. A positive imbalance makes Vzz more positive, but uneven p orbitals, which aren't counted, often outweigh it.", "The gradient at Au is less sure than the known error says. Those of linear gold(I) were 11 to 38% too small, and those of square-planar gold(III) up to 1.9 mm/s off, most of all where the measured one is near zero."]}, "run_times": {"this_property": ["r²SCAN single point with electric field gradients (12 atoms, 240 k-points): 35 s on 4 vCPUs (Intel Xeon).", "r²SCAN single point (12 atoms, 240 k-points): 32 s on 4 vCPUs (AMD EPYC).", "Together these used 4.5 vCPU-minutes."]}}